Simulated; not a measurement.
{"formula": "Ac2AsH2Cl", "space_group": "P-3m1", "property": "Bader charges", "method": {"name": "r²SCAN, with Bader's analysis of the density", "program": "our DFT code", "known_error": "In our tests on over 100 crystals, our DFT code's and VASP's mean charges of an element differed by 0.01 e in the median, and by about 0.3 e at most, in perchlorates, where our DFT code's match a calculation with all the electrons."}, "notes": ["A Bader charge is not an oxidation state: in a salt it's usually smaller, and in an alloy it also counts how the atoms share the space.", "Our own script averages the atoms' charges, and gives any maximum of the density on a bond between two like atoms of a non-metal or metalloid to those atoms.", "The values leave out spin–orbit coupling.", "The remaining notes are on the crystal's structure and ground state.", "The gap in r²SCAN is typically 20 to 30% too narrow, by our tests."], "structure": {"cell": {"a": 4.327, "c": 8.116}, "sites": [["Ac", "2d", "1/3", "2/3", 0.2371], ["As", "1a", 0, 0, 0], ["H", "2d", "1/3", "2/3", 0.7194], ["Cl", "1b", 0, 0, 0.5]], "relaxed_in": "r²SCAN", "starting_structure": "a calculated one from the Alexandria database"}, "values": {"mean_charges_e": {"Ac": 1.97, "As": -1.72, "H": -0.69, "Cl": -0.84}, "mean_basin_volumes_Å3": {"Ac": 24.8, "As": 33.7, "H": 10.3, "Cl": 27.5}}, "ground_state": {"method": "r²SCAN", "program": "our DFT code", "energy_above_hull_meV_per_atom": 4, "magnetic_order": "none"}, "run_times": {"this_property": ["Our DFT code, r²SCAN single point with Bader charges (6 atoms, 375 k-points): 13 s on 4 vCPUs (Intel Xeon)."]}}